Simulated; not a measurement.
{"formula": "K8Sb2Po", "space_group": "Immm", "property": "spin–orbit splittings at the band edges", "method": {"name": "r²SCAN with spin–orbit coupling", "program": "dft", "known_error": "In our tests on 11 semiconductors with no atom heavier than tellurium, r²SCAN's split-off energies were typically 5% under the measured ones (in Carrier and Wei, arXiv:cond-mat/0403409), while its gaps are usually too narrow, and its spin splittings have had only one test against measurement (Sakano et al., arXiv:1205.3005)."}, "notes": ["The bands, and so the gap, were made self-consistent with spin–orbit coupling, with no atom moved.", "The crystal has an inversion, which with time reversal keeps every level twofold, so no band's spins are split.", "Coordinates of k are in the reciprocal axes of the conventional cell.", "The remaining notes are on the crystal's structure and ground state.", "Rough estimates, from structures that learned potentials relaxed, put some other structures of this formula higher, and DFT didn't calculate them.", "Nearly all the compounds of Po from which the hull is built are copies of like elements' compounds, so a missing competing phase is likelier than usual.", "Without spin–orbit coupling, a narrow gap in r²SCAN+rVV10 of a compound of Sb, Te, Hg or Tl can be too wide as well as too narrow."], "values": {"r²SCAN_gap_without_the_coupling_eV": 0.91, "r²SCAN_gap_with_the_coupling_eV": 0.81, "valence_top_at": "zone-boundary point k = (0, 0, 1)", "conduction_bottom_at": "Γ", "valence_spin_splitting_meV": 0, "valence_spin_splitting_coefficient_α_eV_Å": 0, "conduction_spin_splitting_meV": 0, "conduction_spin_splitting_coefficient_α_eV_Å": 0}, "structure": {"cell": {"a": 5.871, "b": 8.445, "c": 17.678}, "sites": [["K", "4g", 0, 0.286, 0], ["K", "4i", 0, 0, 0.1777], ["K", "8l", 0, 0.2317, 0.3437], ["Sb", "4j", 0.5, 0, 0.3196], ["Po", "2b", 0, 0.5, 0.5]], "relaxed_in": "r²SCAN+rVV10", "starting_structure": "a guess, made by putting other elements into another crystal's structure, with its cell estimated from like compounds, by learned potentials and a fit to DFT's volumes"}, "ground_state": {"method": "r²SCAN+rVV10", "program": "dft", "energy_above_hull_meV_per_atom": 0, "magnetic_order": "none"}, "notes_on_the_results": {"notes": ["Without the coupling, neither edge is a threefold level that lies clear of the other bands, so no split-off energy is given."]}, "run_times": {"this_property": ["r²SCAN single point, 2 runs (11 atoms): 16 s (24 k-points) and 41 s (120 k-points) on 4 vCPUs (Intel Xeon).", "r²SCAN single point with band energies (11 atoms, 48 k-points, bands at 78 k-points): 13 s on 16 vCPUs (Intel Xeon).", "r²SCAN single point with band energies (11 atoms, 48 k-points, bands at 15 k-points): 35 s on 4 vCPUs (Intel Xeon).", "r²SCAN+SOC single point with band energies (11 atoms, 48 k-points, with a search for the band edges over many further k-points): 4.2 min on 16 vCPUs (Intel Xeon).", "Together these used 76 vCPU-minutes."]}}